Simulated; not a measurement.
{"material": "amorphous SiO₂/largely crystalline HfO₂ with an oxide layer of 50% Al and 50% Ce, at 10.9×10¹⁴ cations/cm²", "family": "thinner and thicker dipole layers between amorphous silica and largely crystalline hafnia", "design": {"dopant": "Al", "codopant": "Ce", "share": 50, "cations": 12}, "added_cations_1e14_per_cm2": {"Al": 5.44, "Ce": 5.44}, "method": "Learned potentials made this structure. NEP89 quenched the two films, and PET-MAD relaxed them, and then, with every mass set to 25 u, melted the middle of the stack at 5000 K, held it at 3200 K for 4.5 ps, cooled it to 1400 K in 9 ps and then to 100 K, and relaxed it. r²SCAN at 500 eV (PAW, Γ point, dipole correction) then relaxed it for up to 12 steps, towards 0.12 eV/Å. Atoms tagged 0 stayed where the potentials put them, and those tagged 2 moved as one body. The undoped stacks' and crystalline oxides' values were calculated beforehand in the DFT code, with the same PAW files. A threshold shift is the vacuum step of a blank, which is the same stack with a layer of HfO₂, less this stack's. The blank's layer has as many cations as this one. What HSE06 adds to the blank is taken from a blank with eight. No cell was tested for whether bonds still join the silica to the hafnia.", "check_against_measurements": "At this dose the method failed its check. With La, Al and Y, mean shifts from the blank were 0.37 V off, where predicting no shift gives 0.29, though the three came out in the measured order. From the stack with no layer, which wasn't the check's zero, they were 0.20 V off. The measured values were interpolated or scaled from other doses, and the other elements and quantities are unchecked at this one. Measured with Al alone, in other stacks: +40 mV for each 10¹⁴/cm² (Suarez-Segovia et al., IEEE Electron Device Letters), and +0.12 V for 0.56 nm of its oxide (Zheng et al., IEEE Transactions on Electron Devices, 2022). No measured shift was compared for Ce.", "limits": "There is no silicon channel, gate metal or fixed charge, and the layer was put at the interface by hand. The potentials have no explicit long-range electrostatics. PET-MAD's energies favour large dipoles more than r²SCAN's do, so it probably exaggerates differences between layers. The slab's free faces can set its gap. The melt's height is fixed by an assumed volume for each oxide, which the added thickness mostly repeats.", "note": "This is one small glass. Its step scatters from glass to glass by 0.6 to 1.2 V, depending on the layer, so only the mean of many is a prediction. A state's shares are as the DFT code divides it among the atoms, and another division would give other shares.", "zero_of_the_shifts": "The blank only adds HfO₂ to HfO₂, which should shift nothing, yet its vacuum step lies 0.41 ± 0.05 V from that of the stack with no layer, for an unknown cause. So the zero of these shifts is unsure by about that much, and those from the blank were mostly more negative than the measured ones.", "threshold_shift_of_all_cells_V": {"mean": -0.475, "standard_error": 0.065, "cells": 122, "mean_from_the_stack_with_no_layer": -0.058}, "r2SCAN": {"vacuum_step_hafnia_less_silica_eV": -0.955, "slab_gap_eV": 1.223, "highest_filled_state_shares": {"O": 0.95, "Si": 0.0, "Hf": 0.04, "Ce": 0.0, "Al": 0.0}, "lowest_empty_state_shares": {"O": 0.03, "Si": 0.0, "Hf": 0.0, "Ce": 0.97, "Al": 0.0}, "threshold_shift_V": -1.021, "largest_force_left_eV_per_angstrom": 0.114, "dopants": {"Al": {"effective_coordination_number": 4.06, "oxygen_bond_angstrom": 1.778, "share_of_its_oxygens_on_Si": 0.35, "share_of_its_oxygens_on_Hf": 0.43}, "Ce": {"effective_coordination_number": 4.11, "oxygen_bond_angstrom": 2.172, "share_of_its_oxygens_on_Si": 0.3, "share_of_its_oxygens_on_Hf": 0.39}}, "Si_O_Si_bridges": 40, "oxygens_on_one_Si": 16, "O_O_bonds": 0}, "structure_from_the_learned_potentials": {"cell_angstrom": [10.5, 10.5, 30.0], "elements": "O O Si O Si O O O O O Si Si O O O O O O O Si O O Si O O O O O Si O O O O Si O Si O Si O O Si O O O Si O O O Si O Si Si Si Si Si O O O O O O O O O Si Si Si Si O Si O Si Hf O O O Hf Hf O O O O O O Hf Hf O O O O O O O O O O O O O O O Hf Hf O O Hf Hf O O Hf Hf O O O Hf O O Hf Hf Hf O Hf O O O O O Hf O O Hf Hf O Hf O O O O Hf Hf O O Hf Hf Ce Al O O Ce O Al O O O O O Ce O Al O O Al O O O Ce Al O Ce O Al O O O Ce O O", "tags": "000100110111100000111011001101010000010101100100101111111100111110000000112212212121222121111221222222112111122221221122112121122211211112121112111111111111111111111111111111111", "positions_angstrom": [[3.497, 2.172, 6.115], [4.709, 10.22, 8.442], [0.591, 2.062, 8.477], [7.395, 2.532, 9.27], [2.102, 1.363, 6.125], [1.678, 7.81, 5.018], [10.429, 6.23, 12.649], [5.995, 0.876, 16.844], [9.574, 1.588, 8.134], [8.663, 0.351, 10.282], [6.045, 3.406, 9.085], [9.262, 6.967, 11.864], [4.432, 6.201, 10.542], [1.025, 2.388, 5.46], [9.637, 4.157, 6.208], [4.038, 8.484, 5.67], [7.383, 0.137, 8.084], [5.687, 0.768, 6.275], [5.784, 5.308, 12.818], [4.838, 4.994, 11.538], [9.435, 6.403, 10.336], [10.448, 8.305, 8.75], [4.295, 10.283, 9.999], [8.95, 3.796, 13.598], [1.365, 6.654, 7.398], [8.922, 6.267, 7.829], [7.981, 8.343, 9.49], [2.304, 7.656, 9.659], [2.509, 8.99, 5.776], [6.857, 1.36, 13.126], [2.26, 10.498, 5.25], [0.778, 1.912, 10.069], [4.19, 7.248, 8.046], [8.236, 1.189, 8.952], [9.948, 6.637, 5.483], [6.011, 10.142, 7.417], [7.526, 5.428, 5.788], [3.915, 7.431, 9.662], [5.747, 3.474, 6.19], [10.179, 8.339, 14.333], [4.978, 2.168, 6.73], [9.132, 7.364, 16.815], [0.992, 10.491, 12.139], [4.911, 2.234, 8.373], [9.001, 5.64, 6.337], [6.067, 3.742, 15.717], [5.216, 6.1, 6.15], [1.629, 1.094, 7.674], [1.652, 0.989, 11.073], [0.963, 3.523, 7.837], [8.203, 9.358, 10.756], [9.183, 7.303, 9.037], [8.709, 5.956, 16.081], [2.641, 3.341, 13.029], [7.57, 0.838, 17.173], [9.359, 8.672, 11.71], [0.362, 3.474, 16.458], [2.443, 2.029, 12.068], [6.573, 4.87, 8.243], [2.074, 9.091, 7.328], [6.934, 9.59, 11.721], [5.189, 0.755, 10.948], [2.757, 0.218, 10.168], [0.706, 0.68, 14.667], [5.974, 0.28, 12.314], [6.244, 4.941, 6.636], [4.938, 7.596, 6.678], [1.471, 7.997, 8.323], [6.199, 8.6, 6.95], [1.042, 6.544, 5.799], [1.518, 5.007, 5.515], [0.704, 3.779, 6.235], [2.288, 9.66, 17.104], [4.132, 3.272, 17.377], [6.416, 6.501, 23.167], [9.916, 3.978, 22.978], [6.512, 3.664, 20.715], [8.166, 5.386, 23.46], [8.162, 9.265, 24.913], [10.145, 5.729, 15.263], [6.416, 3.977, 22.976], [8.265, 2.769, 20.993], [2.916, 6.501, 23.169], [7.148, 8.691, 14.236], [4.665, 5.387, 23.459], [1.164, 0.138, 23.445], [8.169, 6.826, 24.98], [2.005, 1.4, 17.603], [9.915, 1.258, 23.159], [1.447, 7.554, 17.804], [9.054, 8.074, 19.625], [1.233, 5.268, 21.345], [2.275, 8.625, 15.192], [4.663, 9.266, 24.917], [4.666, 6.825, 24.982], [4.9, 5.952, 17.185], [6.413, 9.229, 22.964], [4.664, 4.012, 24.928], [9.916, 6.504, 23.158], [4.663, 1.57, 24.974], [9.916, 9.232, 22.962], [6.416, 7.976, 24.55], [1.315, 6.424, 19.507], [8.095, 5.33, 21.203], [2.916, 9.227, 22.963], [5.035, 7.425, 18.711], [2.912, 9.132, 20.854], [1.249, 0.024, 21.276], [3.116, 2.146, 19.925], [1.164, 5.386, 23.458], [9.916, 7.974, 24.544], [1.166, 4.012, 24.93], [1.165, 1.57, 24.976], [7.503, 5.965, 15.022], [2.916, 7.975, 24.55], [2.915, 1.253, 23.158], [8.138, 10.088, 16.226], [0.805, 7.392, 15.829], [9.916, 2.72, 24.557], [6.415, 2.719, 24.556], [6.786, 6.764, 19.178], [6.46, 10.412, 20.472], [8.164, 4.012, 24.932], [1.104, 7.998, 20.82], [2.914, 3.977, 22.974], [4.675, 4.636, 21.225], [0.304, 9.447, 16.662], [4.664, 0.137, 23.444], [1.161, 6.825, 24.98], [6.415, 1.253, 23.161], [1.153, 1.41, 19.496], [2.8, 3.94, 20.826], [8.165, 1.57, 24.978], [9.216, 9.171, 17.816], [2.786, 10.038, 19.06], [4.594, 10.225, 21.357], [8.272, 10.293, 21.341], [1.164, 9.265, 24.916], [9.861, 3.873, 20.785], [8.165, 0.14, 23.444], [10.395, 10.294, 19.125], [6.389, 4.022, 18.813], [10.042, 9.333, 20.883], [2.915, 2.719, 24.554], [9.452, 10.043, 13.967], [6.646, 6.904, 13.75], [5.077, 7.328, 14.654], [8.355, 2.147, 16.769], [2.536, 0.24, 13.955], [3.607, 0.202, 15.96], [8.366, 6.403, 19.777], [2.423, 5.97, 15.729], [2.404, 4.844, 19.057], [9.941, 5.57, 19.429], [5.515, 3.875, 10.532], [3.323, 2.645, 14.338], [2.278, 3.627, 16.21], [4.815, 10.22, 13.348], [10.327, 4.867, 13.689], [3.467, 4.396, 12.15], [7.788, 6.769, 12.415], [9.422, 3.331, 17.446], [4.524, 8.727, 10.419], [1.319, 3.988, 13.664], [5.873, 1.74, 20.087], [6.998, 3.54, 14.006], [3.95, 6.85, 15.922], [10.148, 2.782, 18.967], [4.318, 1.381, 18.326], [5.595, 9.318, 19.077], [5.596, 4.336, 17.311], [1.017, 2.731, 21.062], [7.846, 0.139, 18.624], [4.124, 8.322, 17.013], [5.655, 9.472, 15.368], [3.508, 7.382, 20.013], [8.513, 4.808, 17.168]]}, "structure_after_r2SCAN": {"cell_angstrom": [10.5, 10.5, 30.0], "elements": "O O Si O Si O O O O O Si Si O O O O O O O Si O O Si O O O O O Si O O O O Si O Si O Si O O Si O O O Si O O O Si O Si Si Si Si Si O O O O O O O O O Si Si Si Si O Si O Si Hf O O O Hf Hf O O O O O O Hf Hf O O O O O O O O O O O O O O O Hf Hf O O Hf Hf O O Hf Hf O O O Hf O O Hf Hf Hf O Hf O O O O O Hf O O Hf Hf O Hf O O O O Hf Hf O O Hf Hf Ce Al O O Ce O Al O O O O O Ce O Al O O Al O O O Ce Al O Ce O Al O O O Ce O O", "tags": "000100110111100000111011001101010000010101100100101111111100111110000000112212212121222121111221222222112111122221221122112121122211211112121112111111111111111111111111111111111", "positions_angstrom": [[3.497, 2.172, 6.115], [4.709, 10.22, 8.442], [0.591, 2.062, 8.477], [7.405, 2.53, 9.273], [2.102, 1.363, 6.125], [1.678, 7.81, 5.018], [10.614, 6.157, 12.56], [6.268, 0.684, 16.76], [9.574, 1.588, 8.134], [8.671, 0.321, 10.273], [6.056, 3.4, 9.065], [9.41, 6.894, 11.827], [4.365, 6.133, 10.531], [1.025, 2.388, 5.46], [9.637, 4.157, 6.208], [4.038, 8.484, 5.67], [7.383, 0.137, 8.084], [5.687, 0.768, 6.275], [5.863, 5.318, 12.751], [4.877, 4.964, 11.52], [9.528, 6.36, 10.293], [10.448, 8.305, 8.75], [4.297, 10.229, 9.99], [9.094, 3.684, 13.429], [1.365, 6.654, 7.398], [8.922, 6.267, 7.829], [7.993, 8.293, 9.482], [2.296, 7.642, 9.659], [2.509, 8.99, 5.776], [6.905, 1.291, 13.041], [2.26, 10.498, 5.25], [0.809, 1.895, 10.071], [4.19, 7.248, 8.046], [8.236, 1.189, 8.952], [9.948, 6.637, 5.483], [6.011, 10.142, 7.417], [7.526, 5.428, 5.788], [3.9, 7.392, 9.658], [5.747, 3.474, 6.19], [10.365, 8.216, 14.24], [4.978, 2.168, 6.73], [9.364, 7.16, 16.75], [0.976, 10.447, 12.115], [4.911, 2.234, 8.373], [9.001, 5.64, 6.337], [6.376, 3.525, 15.581], [5.216, 6.1, 6.15], [1.629, 1.094, 7.674], [1.668, 0.928, 11.051], [0.963, 3.523, 7.837], [8.244, 9.309, 10.729], [9.209, 7.283, 9.028], [8.913, 5.767, 16.007], [2.744, 3.181, 13.024], [7.842, 0.616, 17.099], [9.405, 8.611, 11.68], [0.613, 3.326, 16.383], [2.558, 1.886, 12.041], [6.573, 4.87, 8.243], [2.074, 9.091, 7.328], [6.957, 9.502, 11.67], [5.199, 0.7, 10.933], [2.748, 0.126, 10.148], [0.824, 0.512, 14.663], [6.018, 0.198, 12.264], [6.244, 4.941, 6.636], [4.938, 7.596, 6.678], [1.471, 7.997, 8.323], [6.199, 8.6, 6.95], [1.042, 6.544, 5.799], [1.518, 5.007, 5.515], [0.704, 3.779, 6.235], [2.511, 9.45, 17.053], [4.441, 3.012, 17.263], [6.739, 6.23, 23.062], [10.239, 3.707, 22.872], [6.813, 3.403, 20.611], [8.489, 5.114, 23.354], [8.485, 8.994, 24.808], [10.324, 5.567, 15.15], [6.739, 3.705, 22.87], [8.571, 2.52, 20.881], [3.239, 6.229, 23.063], [7.323, 8.606, 14.156], [4.988, 5.115, 23.354], [1.487, -0.133, 23.34], [8.492, 6.555, 24.874], [2.264, 1.177, 17.529], [10.238, 0.986, 23.054], [1.683, 7.332, 17.695], [9.338, 7.826, 19.545], [1.563, 5.039, 21.222], [2.472, 8.495, 15.083], [4.986, 8.995, 24.812], [4.989, 6.554, 24.877], [5.146, 5.705, 17.062], [6.736, 8.958, 22.858], [4.987, 3.741, 24.823], [10.239, 6.232, 23.052], [4.986, 1.299, 24.868], [10.239, 8.961, 22.856], [6.739, 7.704, 24.444], [1.596, 6.18, 19.388], [8.393, 5.08, 21.071], [3.239, 8.955, 22.858], [5.333, 7.186, 18.602], [3.222, 8.869, 20.764], [1.564, -0.231, 21.176], [3.413, 1.922, 19.832], [1.487, 5.115, 23.353], [10.239, 7.702, 24.439], [1.489, 3.741, 24.825], [1.488, 1.298, 24.87], [7.669, 5.85, 14.993], [3.239, 7.704, 24.445], [3.238, 0.982, 23.052], [8.398, 9.869, 16.155], [1.019, 7.219, 15.714], [10.238, 2.448, 24.452], [6.738, 2.448, 24.45], [7.088, 6.507, 19.024], [6.777, 10.145, 20.387], [8.487, 3.741, 24.826], [1.418, 7.747, 20.698], [3.237, 3.705, 22.869], [4.983, 4.383, 21.113], [0.544, 9.218, 16.586], [4.987, -0.134, 23.338], [1.484, 6.554, 24.874], [6.738, 0.982, 23.056], [1.437, 1.169, 19.432], [3.102, 3.713, 20.722], [8.488, 1.299, 24.872], [9.477, 8.951, 17.757], [3.076, 9.819, 18.979], [4.908, 9.95, 21.241], [8.587, 10.033, 21.237], [1.487, 8.994, 24.81], [10.154, 3.627, 20.688], [8.488, -0.132, 23.339], [10.682, 10.057, 19.039], [6.646, 3.742, 18.7], [10.355, 9.072, 20.795], [3.238, 2.448, 24.448], [9.564, 9.906, 13.934], [6.829, 6.822, 13.727], [5.266, 7.212, 14.598], [8.661, 1.904, 16.727], [2.631, 0.084, 13.903], [3.852, 0.001, 15.905], [8.661, 6.152, 19.646], [2.646, 5.807, 15.633], [2.661, 4.571, 18.896], [10.236, 5.324, 19.303], [5.571, 3.858, 10.526], [3.404, 2.462, 14.33], [2.538, 3.492, 16.293], [4.891, 10.105, 13.308], [10.471, 4.755, 13.561], [3.604, 4.247, 12.196], [7.972, 6.608, 12.42], [9.684, 3.131, 17.374], [4.533, 8.676, 10.415], [1.414, 3.838, 13.571], [6.164, 1.472, 20.011], [7.119, 3.508, 13.752], [4.182, 6.646, 15.857], [10.448, 2.554, 18.871], [4.618, 1.133, 18.279], [5.894, 9.075, 18.95], [5.901, 4.097, 17.181], [1.325, 2.499, 20.976], [8.104, -0.087, 18.55], [4.335, 8.106, 16.944], [5.762, 9.342, 15.309], [3.82, 7.128, 19.898], [8.744, 4.594, 17.075]]}, "run_times": ["melt and quench of 2 cells with the learned potential PET-MAD, 64 runs (177 atoms): 2,208 to 4,843 s each on 4 vCPUs (AMD EPYC, Intel Xeon).", "r²SCAN relaxation, 127 runs (177 atoms): 506 to 12,526 s each on 16 vCPUs (AMD EPYC, Intel Xeon).", "HSE06 single point, 4 runs (177 atoms): 598 to 713 s each on 16 vCPUs (AMD EPYC).", "r²SCAN relaxation, with no result as it passed its time limit: 21,604 s on 16 vCPUs (AMD EPYC)."]}